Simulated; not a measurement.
{"property": "hyperfine couplings of a paramagnetic defect, as ESR and ENDOR would see them", "host": "4H-SiC", "formula": "SiC", "defect": "Cl on a site of C next to N on a site of C", "symbol": "Cl_C–N_C", "charge": -1, "spin_S": "1/2", "lies_on": "the hexagonal site of C and the hexagonal site of C", "method": "Every coupling is calculated by DFT, and not measured, in the plane-wave PAW program VASP 6.6.1 (a patched build), with the tensors as in Szász, Hornos, Marsman and Gali (Phys. Rev. B 88, 075202). Each is under its method's name: the screened hybrid HSE06; DD-PBE0, an unscreened hybrid with a share of 1/ε∞ = 0.151 of exact exchange (with ε∞ from r²SCAN in our DFT code); the meta-GGA r²SCAN; or the GGA PBEsol. With less exact exchange a trapped carrier tends to spread further. The cell has 160 sites, on r²SCAN's lattice from our DFT code, with the Γ point alone, a cutoff of 400 eV and the PAW files C, Cl_GW, N and Si_GW. The starting structure and the spin came from an earlier search over sites, shapes and spins, in r²SCAN and HSE06 in our DFT code. HSE06 relaxed it at that spin, aiming at forces under 0.05 eV/Å. Each method was then made self-consistent at that one structure and spin, from HSE06's orbitals. To show the one k-point's error, which is probably smaller in the hybrids, PBEsol was also run on a 2×2×2 Monkhorst–Pack mesh. The contact term includes VASP's perturbative term for the core's polarisation at C and N, which VASP finds with a GGA's potential in every method. It leaves out the frozen core's polarisation at Cl and Si. The calculation is scalar-relativistic, with no spin–orbit coupling, and so has no g shift and no orbital term. It has no vibrations either. Nuclear spins, moments and abundances are from EasySpin's table, after Stone (IAEA INDC(NDS)-0658 and 0650).", "lab_check": "For nuclei other than transition-metal guests' own, the method passed its check against 73 measured couplings of 45 centres: HSE06's median error in a coupling's size was 7%, with 65 within 30%. DD-PBE0's was 7%, r²SCAN's 10% and PBEsol's 19%. HSE06's median error in 16 measured quadrupole couplings' sizes was 8%, and 58 of 71 centres had the point group of their source's model. Signs weren't checked, and many of the measured values were read from abstracts or from others' tables. Another 8 measured centres have no finished calculation.", "known_error": "In tests in HSE06 on a few centres, the largest coupling of the atom with the most spin changed by up to 7% in a cell twice as large (5 centres, in SiC, AlN, Si₃N₄ and HfO₂), by up to 3% with a higher cutoff and finer grids (9 centres), and by under 1% when relaxed further (10). In the first two of those tests, weaker couplings changed by up to 11% and 6%. All of those were at the Γ point. For five more centres in smaller cells of InGaZnO₄, In₂O₃ and ZnO, three of them at a mean-value point, the higher cutoff and finer grids changed none by over 4%. In narrower gaps the spin reaches further, and the errors are larger: for Se⁺ in Si, in PBEsol, 512 sites on a mesh changed the nearest Si's coupling by about 20%, and a weaker one by over a factor of two. Each PAW file was tested on a few small radicals or free ions, against all-electron X2C in PySCF in the same functional, with the coupling's operator by our own code. Each isotope below has VASP's error in a for the worst test with s-like spin, and for the worst with pure p or d spin, whose a comes from polarisation alone, where there was such a test. Those errors are percentages of the all-electron HSE06 value, and a positive one lies on the side away from zero. With p or d spin, much of r²SCAN's and PBEsol's difference from HSE06 in a is this error in the core's treatment, so b and the atoms' spins compare the functionals more fairly. The field gradients weren't tested in that way. Quadrupole couplings of B, Zn, Ga, Ge and In may be somewhat off. Searching 61 defects again, with three times the random moves, found a lower state at 7 of their 183 stable charges (4%).", "definitions": "Couplings are for H = S·A·I, with the state's whole spin S, and include the sign of the isotope's magnetic moment. The isotropic part a is the contact term. The axial part b is half of the dipolar principal value of largest size, so an axial tensor has a + 2b along its axis and a − b across it. At g = 2, 28.0 MHz splits a line by 1 mT. Vzz is the electric field gradient's principal value of largest size, and η is |Vxx − Vyy|/|Vzz|. In the methods other than HSE06, b and Vzz are from the principal values whose axes lie nearest to HSE06's. An atom's spin is the net spin, in electrons, of all the space that is nearer to it than to any other atom, so a vacancy's is shared among its neighbours. The parts by angular momentum are those within its PAW sphere, which misses much of a diffuse orbital and can take in some of a neighbour's. Places are in Å from the defect's middle. They and the axes are in the Cartesian frame of the primitive cell below. A small v is a vacancy.", "structure_in_HSE06": {"in_words": "One Cl lies on a 4-fold site of C, with 4 Si at 2.14 to 2.67 Å. One N lies 0.51 Å from a 4-fold site of C, with 3 Si at 1.75 to 1.78 Å. Those two atoms are 2.82 Å apart. Of the host's other atoms, these have drawn together: Si–Si from 3.08 to 2.35 Å, Si–Si from 3.08 to 2.50 Å, Si–Si from 3.08 to 2.50 Å and Si–Si from 3.08 to 2.50 Å.", "atoms_as_element_x_y_z_spin": ["Cl 1.40 -0.15 0.11 0.02", "N -1.40 0.15 -0.11 0.00", "Si -1.66 -0.10 -1.82 0.02", "Si -1.67 1.68 0.69 0.00", "Si -0.91 -1.25 0.88 0.00", "Si 1.37 1.88 0.82 0.00", "Si 1.37 -0.16 -2.31 0.30", "Si 3.46 -1.38 0.98 0.00", "Si -3.26 -1.31 0.91 0.00"]}, "spin_on_all_atoms_by_element": {"HSE06": {"C": 0.3, "Cl": 0.02, "N": 0.0, "Si": 0.68}, "DD-PBE0": {"C": 0.3, "Cl": 0.02, "N": 0.0, "Si": 0.68}, "r²SCAN": {"C": 0.3, "Cl": 0.02, "N": 0.0, "Si": 0.68}, "PBEsol": {"C": 0.32, "Cl": 0.02, "N": 0.0, "Si": 0.66}, "PBEsol on the mesh": {"C": 0.32, "Cl": 0.02, "N": 0.0, "Si": 0.66}}, "isotopes": {"³⁵Cl": {"I": "3/2", "γ/2π_MHz/T": 4.177, "Q_barn": -0.0817, "natural_abundance_percent": 75.78, "tests_on_radicals": {"with s-like spin": {"all_electron_a_in_HSE06_MHz": 75.1, "VASP's_error_percent": {"HSE06": 2, "r²SCAN": -10, "PBEsol": 9}}, "with pure p spin": {"all_electron_a_in_HSE06_MHz": -17.0, "VASP's_error_percent": {"HSE06": -28, "r²SCAN": 82, "PBEsol": -97}}, "VASP's_error_in_b_in_HSE06_percent": 0}}, "¹⁴N": {"I": "1", "γ/2π_MHz/T": 3.078, "Q_barn": 0.02044, "natural_abundance_percent": 99.632, "tests_on_radicals": {"with s-like spin": {"all_electron_a_in_HSE06_MHz": 127, "VASP's_error_percent": {"HSE06": 2, "r²SCAN": 13, "PBEsol": 5}}, "with pure p spin": {"all_electron_a_in_HSE06_MHz": 26.2, "VASP's_error_percent": {"HSE06": 6, "r²SCAN": 67, "PBEsol": 22}}, "VASP's_error_in_b_in_HSE06_percent": 3}}, "²⁹Si": {"I": "1/2", "γ/2π_MHz/T": -8.465, "natural_abundance_percent": 4.6832, "tests_on_radicals": {"with s-like spin": {"all_electron_a_in_HSE06_MHz": -416, "VASP's_error_percent": {"HSE06": 1, "r²SCAN": -5, "PBEsol": 2}}, "with pure p spin": {"all_electron_a_in_HSE06_MHz": -145, "VASP's_error_percent": {"HSE06": 3, "r²SCAN": -15, "PBEsol": 8}}, "VASP's_error_in_b_in_HSE06_percent": -1}}, "¹³C": {"I": "1/2", "γ/2π_MHz/T": 10.708, "natural_abundance_percent": 1.07, "tests_on_radicals": {"with s-like spin": {"all_electron_a_in_HSE06_MHz": 288, "VASP's_error_percent": {"HSE06": 1, "r²SCAN": 9, "PBEsol": 5}}, "with pure p spin": {"all_electron_a_in_HSE06_MHz": 83.2, "VASP's_error_percent": {"HSE06": 5, "r²SCAN": 40, "PBEsol": 19}}, "VASP's_error_in_b_in_HSE06_percent": 3}}}, "about_the_shells": "No symmetry was imposed on the runs. The approximate point group has those of the crystal's operations that keep the nearby atoms within 0.07 Å (0.2 Å in a flexible network, if its bonds match), and the main spins and their couplings within 15%, in HSE06 or on a mesh if one was run. Spins and tensors are averaged over it, since the supercell and its k-point often have less symmetry than the defect. Where they split like nuclei by more than that, the group found is too low. A shell is the nuclei of one element that lie about as far from the defect's middle and whose principal values match within about 5% of the largest, by symmetry or by chance. Its values are their mean, and its place, neighbours and axis are those of one of them. Only the defect's own atoms, those with the most spin and the most strongly coupled are given, and none that lies nearly as close to the defect's image in the next cell. The values are for one frozen structure, whose spin can be gathered on fewer atoms than ESR finds. A real centre that hops or tunnels between like distortions shows their average, and one on another of the host's sites may differ.", "approximate_point_group": "C1", "shells": [{"nucleus": "³⁵Cl", "count": 1, "role": "the defect's own", "place_Å": "1.40 -0.15 0.11", "from_the_nearest_atom_with_the_most_spin_Å": 2.43, "neighbours": "2 Si at 2.14 to 2.43 Å", "spin_on_each_atom": {"HSE06": 0.02, "DD-PBE0": 0.02, "r²SCAN": 0.019, "PBEsol": 0.018, "PBEsol on the mesh": 0.02}, "spin_in_its_sphere_in_HSE06": {"s": 0.004, "p": 0.012, "d": 0.001}, "isotropic_a_MHz": {"HSE06": 41.4, "DD-PBE0": 40.1, "r²SCAN": 39.2, "PBEsol": 37.1, "PBEsol on the mesh": 45.2}, "axial_b_MHz": {"HSE06": 3.09, "DD-PBE0": 3.02, "r²SCAN": 2.85, "PBEsol": 2.82, "PBEsol on the mesh": 2.79}, "principal_values_in_HSE06_MHz": [47.6, 38.4, 38.3], "axis_of_b_in_HSE06": "-0.05 -0.12 0.99", "quadrupole_coupling_eQVzz/h_MHz": {"HSE06": -23.2, "DD-PBE0": -22.8, "r²SCAN": -22.4, "PBEsol": -21.5, "PBEsol on the mesh": -22.3}, "η_in_HSE06": 0.57}, {"nucleus": "¹⁴N", "count": 1, "role": "the defect's own", "place_Å": "-1.40 0.15 -0.11", "from_the_nearest_atom_with_the_most_spin_Å": 3.54, "neighbours": "3 Si at 1.75 to 1.78 Å", "spin_on_each_atom": {"HSE06": 0.003, "DD-PBE0": 0.003, "r²SCAN": 0.003, "PBEsol": 0.003, "PBEsol on the mesh": 0.003}, "spin_in_its_sphere_in_HSE06": {"p": 0.001}, "isotropic_a_MHz": {"HSE06": 1.25, "DD-PBE0": 1.34, "r²SCAN": 1.43, "PBEsol": 1.57, "PBEsol on the mesh": 0.98}, "core's_part_of_a_in_HSE06_MHz": -0.04, "axial_b_MHz": {"HSE06": 0.08, "DD-PBE0": 0.08, "r²SCAN": 0.09, "PBEsol": 0.09, "PBEsol on the mesh": 0.09}, "principal_values_in_HSE06_MHz": [1.41, 1.22, 1.11], "axis_of_b_in_HSE06": "0.26 0.76 0.60", "quadrupole_coupling_eQVzz/h_MHz": {"HSE06": -2.18, "DD-PBE0": -2.13, "r²SCAN": -2.07, "PBEsol": -1.91, "PBEsol on the mesh": -1.9}, "η_in_HSE06": 0.16}, {"nucleus": "²⁹Si", "count": 1, "role": "the one with the most spin in HSE06", "place_Å": "1.37 -0.16 -2.31", "neighbours": "3 C at 1.83 to 1.84 Å and 1 Cl at 2.43 Å", "spin_on_each_atom": {"HSE06": 0.3, "DD-PBE0": 0.287, "r²SCAN": 0.299, "PBEsol": 0.246, "PBEsol on the mesh": 0.25}, "spin_in_its_sphere_in_HSE06": {"s": 0.013, "p": 0.117, "d": 0.017}, "isotropic_a_MHz": {"HSE06": -97.3, "DD-PBE0": -91.5, "r²SCAN": -114, "PBEsol": -86.6, "PBEsol on the mesh": -74.9}, "axial_b_MHz": {"HSE06": -40.6, "DD-PBE0": -39.1, "r²SCAN": -39.6, "PBEsol": -33.8, "PBEsol on the mesh": -35.0}, "principal_values_in_HSE06_MHz": [-179, -56.7, -56.7], "axis_of_b_in_HSE06": "-0.02 -0.02 1.00"}, {"nucleus": "¹³C", "count": 1, "caution": "Some of these results are doubtful; see the notes after them.", "place_Å": "2.95 -1.08 -2.44", "from_the_nearest_atom_with_the_most_spin_Å": 1.83, "neighbours": "4 Si at 1.83 to 1.89 Å", "spin_on_each_atom": {"HSE06": 0.032, "DD-PBE0": 0.032, "r²SCAN": 0.031, "PBEsol": 0.031, "PBEsol on the mesh": 0.03}, "spin_in_its_sphere_in_HSE06": {"s": 0.004, "p": 0.005}, "isotropic_a_MHz": {"HSE06": 28.9, "DD-PBE0": 29.2, "r²SCAN": 32.7, "PBEsol": 30.0, "PBEsol on the mesh": 18.0}, "core's_part_of_a_in_HSE06_MHz": -0.39, "axial_b_MHz": {"HSE06": 2.08, "DD-PBE0": 2.0, "r²SCAN": 2.14, "PBEsol": 1.78, "PBEsol on the mesh": 1.93}, "principal_values_in_HSE06_MHz": [33.1, 27.0, 26.7], "axis_of_b_in_HSE06": "0.59 -0.32 0.74", "notes_on_the_results": {"caution": ["Between the one k-point and the mesh, PBEsol differs by over a third in this shell's largest hyperfine coupling, so every method is rough there."]}}, {"nucleus": "¹³C", "count": 1, "place_Å": "1.36 1.67 -2.43", "from_the_nearest_atom_with_the_most_spin_Å": 1.84, "neighbours": "4 Si at 1.84 to 1.90 Å", "spin_on_each_atom": {"HSE06": 0.032, "DD-PBE0": 0.032, "r²SCAN": 0.031, "PBEsol": 0.032, "PBEsol on the mesh": 0.03}, "spin_in_its_sphere_in_HSE06": {"s": 0.004, "p": 0.004}, "isotropic_a_MHz": {"HSE06": 28.9, "DD-PBE0": 28.3, "r²SCAN": 32.2, "PBEsol": 25.8, "PBEsol on the mesh": 24.8}, "core's_part_of_a_in_HSE06_MHz": -0.21, "axial_b_MHz": {"HSE06": 1.92, "DD-PBE0": 1.87, "r²SCAN": 1.98, "PBEsol": 1.75, "PBEsol on the mesh": 1.69}, "principal_values_in_HSE06_MHz": [32.7, 27.1, 26.8], "axis_of_b_in_HSE06": "0.06 0.70 0.71"}, {"nucleus": "²⁹Si", "count": 1, "caution": "Some of these results are doubtful; see the notes after them.", "place_Å": "2.89 -1.05 -4.33", "from_the_nearest_atom_with_the_most_spin_Å": 2.68, "neighbours": "4 C at 1.88 to 1.89 Å", "spin_on_each_atom": {"HSE06": 0.061, "DD-PBE0": 0.06, "r²SCAN": 0.059, "PBEsol": 0.054, "PBEsol on the mesh": 0.053}, "spin_in_its_sphere_in_HSE06": {"s": 0.003, "p": 0.003, "d": 0.014}, "isotropic_a_MHz": {"HSE06": -29.8, "DD-PBE0": -31.0, "r²SCAN": -27.7, "PBEsol": -35.5, "PBEsol on the mesh": -19.5}, "axial_b_MHz": {"HSE06": -1.44, "DD-PBE0": -1.49, "r²SCAN": -1.25, "PBEsol": -1.57, "PBEsol on the mesh": -1.6}, "principal_values_in_HSE06_MHz": [-32.7, -28.4, -28.3], "axis_of_b_in_HSE06": "0.90 -0.43 -0.12", "notes_on_the_results": {"caution": ["Between the one k-point and the mesh, PBEsol differs by over a third in this shell's largest hyperfine coupling, so every method is rough there."]}}, {"nucleus": "¹³C", "count": 1, "place_Å": "1.35 3.39 -4.94", "from_the_nearest_atom_with_the_most_spin_Å": 4.42, "neighbours": "4 Si at 1.88 to 1.89 Å", "spin_on_each_atom": {"HSE06": 0.016, "DD-PBE0": 0.016, "r²SCAN": 0.016, "PBEsol": 0.016, "PBEsol on the mesh": 0.015}, "spin_in_its_sphere_in_HSE06": {"s": 0.003, "p": 0.008}, "isotropic_a_MHz": {"HSE06": 23.6, "DD-PBE0": 23.9, "r²SCAN": 24.0, "PBEsol": 24.6, "PBEsol on the mesh": 23.3}, "core's_part_of_a_in_HSE06_MHz": -0.98, "axial_b_MHz": {"HSE06": 1.45, "DD-PBE0": 1.43, "r²SCAN": 1.45, "PBEsol": 1.36, "PBEsol on the mesh": 1.31}, "principal_values_in_HSE06_MHz": [26.5, 22.2, 22.1], "axis_of_b_in_HSE06": "0.03 0.78 -0.63"}, {"nucleus": "²⁹Si", "count": 1, "place_Å": "1.36 1.60 -4.33", "from_the_nearest_atom_with_the_most_spin_Å": 2.68, "neighbours": "4 C at 1.88 to 1.90 Å", "spin_on_each_atom": {"HSE06": 0.062, "DD-PBE0": 0.06, "r²SCAN": 0.06, "PBEsol": 0.055, "PBEsol on the mesh": 0.054}, "spin_in_its_sphere_in_HSE06": {"s": 0.002, "p": 0.003, "d": 0.015}, "isotropic_a_MHz": {"HSE06": -18.3, "DD-PBE0": -18.5, "r²SCAN": -16.0, "PBEsol": -19.8, "PBEsol on the mesh": -17.1}, "axial_b_MHz": {"HSE06": -1.53, "DD-PBE0": -1.59, "r²SCAN": -1.36, "PBEsol": -1.65, "PBEsol on the mesh": -1.67}, "principal_values_in_HSE06_MHz": [-21.4, -16.9, -16.7], "axis_of_b_in_HSE06": "0.05 0.98 -0.18"}], "agreement_between_methods": {"about": "Each is against HSE06. The overlap is 1 − Σ|s − s′|/Σ(|s| + |s′|) over all atoms, and is 1 where their spins are the same. The counts and the mean are over the shells above that have a principal value of 5 MHz or more in HSE06, and the mean is of the changes' sizes, in the principal value whose axis lies nearest to that of HSE06's largest.", "DD-PBE0": {"overlap_of_the_atoms'_spins": 0.98, "shells_with_the_same_sign_of_a": "7 of 7", "same_strongest_shell": true, "mean_change_in_the_largest_principal_value_percent": 2}, "r²SCAN": {"overlap_of_the_atoms'_spins": 0.99, "shells_with_the_same_sign_of_a": "7 of 7", "same_strongest_shell": true, "mean_change_in_the_largest_principal_value_percent": 8}, "PBEsol": {"overlap_of_the_atoms'_spins": 0.92, "shells_with_the_same_sign_of_a": "7 of 7", "same_strongest_shell": true, "mean_change_in_the_largest_principal_value_percent": 9}}, "host_crystal": {"space_group": "P6_3mc", "primitive_cell_Å": ["3.0779 0.0000 0.0000", "-1.5390 2.6655 0.0000", "0.0000 0.0000 10.0772"], "supercell_matrix": [[0, 4, 0], [2, -1, -1], [-5, -2, 0]], "nearest_image_Å": 12.3}, "run_times": ["a rough start in PBEsol or PBEsol+U, an HSE06 relaxation, and the couplings in HSE06 and then in the three other methods, and in PBEsol on a mesh, in VASP (160 atoms): 4,605 s on 16 vCPUs (AMD EPYC)."]}